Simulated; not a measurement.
{"formula": "NiF2", "space_group": "P4_2/mnm", "property": "the elastic constants, and the bulk, shear and Young's moduli, in a hybrid", "method": {"name": "small strains in a hybrid, starting from the crystal as relaxed in r²SCANh", "program": "dft", "run_in": "r²SCANh", "as_run": ["The DFT code strained the relaxed crystal in r²SCANh. Its stresses aren't corrected for its coarse k-mesh, since r²SCAN may not hold this insulator's state."], "in_general": "The crystal is strained slightly along each independent direction, in the hybrid that relaxed it and its own magnetic order. Each cell's atoms are relaxed on a coarse k-mesh, and r²SCAN's change of stress on a fine one corrects for that, except in a magnetic or correlated insulator, or where a strain nearly closes r²SCAN's gap. The moduli are Hill's means at 0 K. The DFT code relaxes the crystal and each strained cell's atoms, and gives the stresses. Our own scripts combine them and fit the constants."}, "notes": ["The DFT code strained the relaxed crystal in r²SCANh. Its stresses aren't corrected for its coarse k-mesh, since r²SCAN may not hold this insulator's state."], "caution": "Some of these results are doubtful; see the notes after them.", "values": {"bulk_modulus_in_GPa": 129, "shear_modulus_in_GPa": 45, "Young's_modulus_in_GPa": 121}, "structure": {"cell": {"a": 4.642, "c": 3.061}, "sites": [["Ni", "2a", 0, 0, 0], ["F", "4f", 0.303, 0.303, 0]], "relaxed_in": "r²SCANh", "starting_structure": "a measured one from the Crystallography Open Database"}, "notes_on_the_results": {"notes": ["Elastic constants in GPa (atoms relaxed under strains of about 1%, x along a and y in the plane of a and b): C₁₁ = 151, C₁₂ = 121, C₁₃ = 99.1, C₃₃ = 229, C₄₄ = 46.3, C₆₆ = 106.", "A polycrystal, by Hill's mean: bulk modulus 129 GPa, shear modulus 45.0 GPa, Young's modulus 121 GPa, Poisson's ratio 0.34. The crystal is so anisotropic that the mean is only a rough guide, since Reuss's and Voigt's bounds put the shear modulus between 36.1 and 53.8 GPa."]}, "run_times": {"this_calculation": ["r²SCANh relaxation in a fixed cell for the elastic constants, 5 runs (6 atoms, 54 k-points, spin-polarised): from 28 s (1 step) to 2.8 min (6 steps) on 16 vCPUs, summing to 7.3 min."]}}